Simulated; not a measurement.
{"formula": "La2Cu3AuGe4", "space_group": "P-4m2", "property": "electric field gradients and quadrupole couplings", "method": {"name": "r²SCAN", "program": "dft", "known_error": "These runs use's own PAW data, which differ from the ground state's."}, "notes": ["The gradients are for atoms at rest. Vzz is the tensor's principal value of largest size. A coupling is the size of eQVzz/h, for the isotope's tabulated quadrupole moment Q (Stone, IAEA, INDC(NDS)-0833, 2021). A site's number counts its element's sites in the structure's order.", "Spin–orbit coupling is left out, which can move the gradients at and beside Au. In our tests it moved some heavy elements' by next to nothing, and Bi's in Bi₂Se₃ by over half."], "caution": "Some of these results are doubtful; see the notes after them.", "values": {"sites": {"La": {"Vzz_1e21_V_per_m2": 2.51, "asymmetry": 0.05, "isotope": "139La", "quadrupole_coupling_size_MHz": 12.5, "highest_NQR_line_MHz": 2.68}, "Cu1": {"Vzz_1e21_V_per_m2": -0.7, "asymmetry": 0.0, "isotope": "63Cu", "quadrupole_coupling_size_MHz": 3.74, "highest_NQR_line_MHz": 1.87}, "Cu2": {"Vzz_1e21_V_per_m2": -0.07, "asymmetry": 0.23, "isotope": "63Cu", "quadrupole_coupling_size_MHz": 0.388, "highest_NQR_line_MHz": 0.196}, "Au": {"Vzz_1e21_V_per_m2": -6.04, "asymmetry": 0.0, "Vzz_axis": "along c", "isotope": "197Au", "quadrupole_coupling_size_MHz": 79.9, "highest_NQR_line_MHz": 40.0}, "Ge1": {"Vzz_1e21_V_per_m2": -12.1, "asymmetry": 0.0, "isotope": "73Ge", "quadrupole_coupling_size_MHz": 57.2, "highest_NQR_line_MHz": 9.54}, "Ge2": {"Vzz_1e21_V_per_m2": -12.3, "asymmetry": 0.0, "isotope": "73Ge", "quadrupole_coupling_size_MHz": 58.4, "highest_NQR_line_MHz": 9.74}, "Ge3": {"Vzz_1e21_V_per_m2": -2.0, "asymmetry": 0.14, "isotope": "73Ge", "quadrupole_coupling_size_MHz": 9.48, "highest_NQR_line_MHz": 1.58}}}, "structure": {"cell": {"a": 4.323, "c": 10.061}, "sites": [["La", "2g", 0, 0.5, 0.2549], ["Cu", "1a", 0, 0, 0], ["Cu", "2g", 0, 0.5, 0.6208], ["Au", "1b", 0.5, 0.5, 0], ["Ge", "1c", 0.5, 0.5, 0.5], ["Ge", "1d", 0, 0, 0.5], ["Ge", "2g", 0, 0.5, 0.8613]], "relaxed_in": "r²SCAN", "starting_structure": "a calculated one from the Alexandria database"}, "ground_state": {"method": "r²SCAN", "program": "dft", "energy_above_hull_meV_per_atom": 25, "magnetic_order": "none"}, "notes_on_the_results": {"notes": ["At Au, a coarser mesh of k-points changes the gradient by 7%.", "By Löwdin's projections in the DFT code, Au's d orbitals hold 9.55 electrons, and dxy + dx²−y² − (dxz + dyz)/2 − dz² is +0.03, with z along the axis of Vzz. These counts move charge from anions to cations, so they compare only between sites with like neighbours, and to about 0.03 electron. A positive imbalance makes Vzz more positive, but uneven p orbitals, which aren't counted, often outweigh it.", "The gradient at Au is less sure than the known error says. Those of linear gold(I) were 11 to 38% too small, and those of square-planar gold(III) up to 1.9 mm/s off, most of all where the measured one is near zero.", "At La, Cu1, Cu2, Ge1, Ge2 and Ge3, a coarser mesh of k-points may change the gradient by up to a quarter, or by 0.04 × 10²¹ V/m² where it is small."]}, "run_times": {"this_property": ["r²SCAN single point with electric field gradients (10 atoms, 2,048 k-points): 4.7 min on 4 vCPUs (Intel Xeon).", "r²SCAN single point with electric field gradients on a coarser k-mesh as a check (10 atoms, 968 k-points): 48 s on 4 vCPUs (Intel Xeon).", "r²SCAN single point (10 atoms, 486 k-points): 48 s on 4 vCPUs (AMD EPYC).", "Together these used 25 vCPU-minutes."]}}